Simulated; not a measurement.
{"material": "amorphous Mg₀.₈Si₀.₂O₀.₈₇N₀.₂₂ on 4H-SiC", "family": "amorphous insulators on GaN and silicon carbide", "design": {"channel": "4H-SiC", "host": "Mg", "guest": "Si", "share": 0.2, "nitrogen": 0.2}, "what": "one periodic stack of amorphous Mg₀.₈Si₀.₂O₀.₈₇N₀.₂₂ and 4H-SiC(0001), with two interfaces", "formula": "Mg48C120H24N16O60Si132", "method": "Quenched from the melt with the learned potential PET-MAD, and partly relaxed in r²SCAN with the channel's inner planes held. The barriers use this stack's line-up, HSE06 edges for the channel, and dielectric-dependent PBE0 edges for the vibrating glass. The channel is two mirrored halves, whose backs are capped with hydrogen and face each other across a gap.", "check_against_measurements": {"summary": "Barriers for holes were compared with 18 photoemission values from three groups, mostly of simple oxides on GaN. A change of insulator within one group's values was 0.63 eV off, against 1.03 eV for predicting no change, but among the metal oxides alone it was hardly better than predicting no change. Barriers for electrons failed the same check (1.6 eV off, no better than no change), and oxynitrides, the interface's own dipole and the other properties are unchecked.", "properties": {"barrier for holes": {"bar": "missed, with an error in a change of 0.63 eV, where 0.5 was allowed and predicting no change gives 1.03", "least_change_taken_as_resolved": "0.65 eV"}}, "failed": {"barrier for electrons": "an error in a change of 1.63 eV, against a bar of 0.50 and 1.60 for predicting no change"}}, "known_limit": "Against 12 measured cases on GaN and SiC, ten of this method's conduction edges were within about 0.8 eV, as often high as low. MgO's was about 3 eV too low, and that of an oxide of Al and Ti 1.5 eV too high. So a change in the barrier for electrons between insulators was no better than predicting none.", "caveats": ["By our own rule, a cell is partly crystallised if its cations' strongest Bragg peak is over half a perfect crystal's. Glassy ones have 0.15 to 0.4 of it, and some lie between.", "The hybrid's gaps of these glasses can miss those of real films by about 2 eV either way. Silica's is 9.9 eV against a measured 8.9 (Afanas'ev and Stesmans, 2000), and MgO's barriers on GaN are 2.3 eV for holes and 0.1 for electrons, against a measured 1.2 and 2.8 (Supardan and colleagues, 2019)."], "why_null": "On GaN, this method put the conduction edge about 3 eV too low for MgO, and 1.5 eV too high for an oxide of Al and Ti, so it gives no barrier for electrons for insulators like those.", "quench_ps": 13.8, "partly_crystallised": false, "strongest_bragg_peak_of_the_cations": 0.382, "barriers_ev": {"electrons": null, "holes": 1.951}, "r2scan_gap_at_one_k_point_ev": 1.182, "largest_force_left_ev_angstrom": 0.037, "structure_from_learned_potential": {"lattice_angstrom": [[9.228, 5.328, 0.0], [-9.228, 5.328, 0.0], [0.0, 0.0, 46.101]], "sites_fractional": [["Si", 0.0003, 0.507, 0.5948], ["Si", 0.1673, 0.8386, 0.5948], ["Si", 0.9967, 0.003, 0.5973], ["Si", 0.164, 0.3381, 0.5945], ["Si", 0.33, 0.6679, 0.5973], ["Si", 0.3294, 0.1663, 0.595], ["Si", 0.4994, 0.5007, 0.5954], ["Si", 0.6651, 0.835, 0.5926], ["Si", 0.503, 0.0021, 0.5972], ["Si", 0.6662, 0.3333, 0.5948], ["Si", 0.8319, 0.6696, 0.5945], ["Si", 0.8296, 0.1667, 0.5972], ["C", 0.166, 0.671, 0.5811], ["C", 0.3338, 0.0025, 0.5814], ["C", 0.1641, 0.1692, 0.5816], ["C", 0.3322, 0.5021, 0.5812], ["C", 0.4972, 0.8331, 0.5813], ["C", 0.4982, 0.3323, 0.5812], ["C", 0.6663, 0.6676, 0.5805], ["C", 0.8325, 0.0022, 0.5811], ["C", 0.6665, 0.1683, 0.581], ["C", 0.832, 0.5027, 0.5811], ["C", 0.999, 0.8363, 0.5814], ["C", 0.9975, 0.3372, 0.5815], ["Si", 0.1668, 0.6674, 0.5403], ["Si", 0.3338, 0.0006, 0.5405], ["Si", 0.1661, 0.167, 0.5405], ["Si", 0.333, 0.5005, 0.5405], ["Si", 0.4996, 0.8333, 0.5404], ["Si", 0.4993, 0.3326, 0.5403], ["Si", 0.6666, 0.6671, 0.5397], ["Si", 0.8331, 0.0004, 0.5403], ["Si", 0.6665, 0.1667, 0.5405], ["Si", 0.8332, 0.5003, 0.5401], ["Si", 0.9999, 0.8341, 0.5404], ["Si", 0.9993, 0.3339, 0.5405], ["C", 0.1667, 0.5, 0.5263], ["C", 0.3333, 0.8333, 0.5263], ["C", 0.1667, 1.0, 0.5263], ["C", 0.3333, 0.3333, 0.5263], ["C", 0.5, 0.6667, 0.5263], ["C", 0.5, 0.1667, 0.5263], ["C", 0.6667, 0.5, 0.5263], ["C", 0.8333, 0.8333, 0.5263], ["C", 0.6667, 1.0, 0.5263], ["C", 0.8333, 0.3333, 0.5263], ["C", 0.0, 0.6667, 0.5263], ["C", 0.0, 0.1667, 0.5263], ["Si", 0.1667, 0.5, 0.4852], ["Si", 0.3333, 0.8333, 0.4852], ["Si", 0.1667, 1.0, 0.4852], ["Si", 0.3333, 0.3333, 0.4852], ["Si", 0.5, 0.6667, 0.4852], ["Si", 0.5, 0.1667, 0.4852], ["Si", 0.6667, 0.5, 0.4852], ["Si", 0.8333, 0.8333, 0.4852], ["Si", 0.6667, 1.0, 0.4852], ["Si", 0.8333, 0.3333, 0.4852], ["Si", 0.0, 0.6667, 0.4852], ["Si", 0.0, 0.1667, 0.4852], ["C", 0.1667, 0.6667, 0.4715], ["C", 0.3333, 0.0, 0.4715], ["C", 0.1667, 0.1667, 0.4715], ["C", 0.3333, 0.5, 0.4715], ["C", 0.5, 0.8333, 0.4715], ["C", 0.5, 0.3333, 0.4715], ["C", 0.6667, 0.6667, 0.4715], ["C", 0.8333, 0.0, 0.4715], ["C", 0.6667, 0.1667, 0.4715], ["C", 0.8333, 0.5, 0.4715], ["C", 0.0, 0.8333, 0.4715], ["C", 0.0, 0.3333, 0.4715], ["Si", 0.1667, 0.6667, 0.4306], ["Si", 0.3333, 0.0, 0.4306], ["Si", 0.1667, 0.1667, 0.4306], ["Si", 0.3333, 0.5, 0.4306], ["Si", 0.5, 0.8333, 0.4306], ["Si", 0.5, 0.3333, 0.4306], ["Si", 0.6667, 0.6667, 0.4306], ["Si", 0.8333, 0.0, 0.4306], ["Si", 0.6667, 0.1667, 0.4306], ["Si", 0.8333, 0.5, 0.4306], ["Si", 0.0, 0.8333, 0.4306], ["Si", 0.0, 0.3333, 0.4306], ["C", 1.0, 0.5, 0.4171], ["C", 0.1667, 0.8333, 0.4171], ["C", 0.0, 0.0, 0.4171], ["C", 0.1667, 0.3333, 0.4171], ["C", 0.3333, 0.6667, 0.4171], ["C", 0.3333, 0.1667, 0.4171], ["C", 0.5, 0.5, 0.4171], ["C", 0.6667, 0.8333, 0.4171], ["C", 0.5, 1.0, 0.4171], ["C", 0.6667, 0.3333, 0.4171], ["C", 0.8333, 0.6667, 0.4171], ["C", 0.8333, 0.1667, 0.4171], ["Si", 1.0, 0.5, 0.376], ["Si", 0.1667, 0.8333, 0.376], ["Si", 0.0, 0.0, 0.376], ["Si", 0.1667, 0.3333, 0.376], ["Si", 0.3333, 0.6667, 0.376], ["Si", 0.3333, 0.1667, 0.376], ["Si", 0.5, 0.5, 0.376], ["Si", 0.6667, 0.8333, 0.376], ["Si", 0.5, 1.0, 0.376], ["Si", 0.6667, 0.3333, 0.376], ["Si", 0.8333, 0.6667, 0.376], ["Si", 0.8333, 0.1667, 0.376], ["C", 0.1667, 0.6667, 0.3623], ["C", 0.3333, 0.0, 0.3623], ["C", 0.1667, 0.1667, 0.3623], ["C", 0.3333, 0.5, 0.3623], ["C", 0.5, 0.8333, 0.3623], ["C", 0.5, 0.3333, 0.3623], ["C", 0.6667, 0.6667, 0.3623], ["C", 0.8333, 0.0, 0.3623], ["C", 0.6667, 0.1667, 0.3623], ["C", 0.8333, 0.5, 0.3623], ["C", 0.0, 0.8333, 0.3623], ["C", 0.0, 0.3333, 0.3623], ["H", 0.1667, 0.6667, 0.3391], ["H", 0.3333, 0.0, 0.3391], ["H", 0.1667, 0.1667, 0.3391], ["H", 0.3333, 0.5, 0.3391], ["H", 0.5, 0.8333, 0.3391], ["H", 0.5, 0.3333, 0.3391], ["H", 0.6667, 0.6667, 0.3391], ["H", 0.8333, 0.0, 0.3391], ["H", 0.6667, 0.1667, 0.3391], ["H", 0.8333, 0.5, 0.3391], ["H", 0.0, 0.8333, 0.3391], ["H", 0.0, 0.3333, 0.3391], ["Si", 0.001, 0.5024, 1.0], ["Si", 0.1698, 0.8389, 0.002], ["Si", 0.0016, 0.0071, 0.0026], ["Si", 0.1712, 0.3411, 0.0003], ["Si", 0.3383, 0.6708, 0.9995], ["Si", 0.3336, 0.1686, 0.9993], ["Si", 0.5011, 0.5014, 0.9977], ["Si", 0.6687, 0.8367, 0.0006], ["Si", 0.5014, 0.0036, 0.9989], ["Si", 0.6731, 0.3435, 0.9998], ["Si", 0.84, 0.6774, 0.002], ["Si", 0.8343, 0.1693, 0.0004], ["C", 0.168, 0.669, 0.0125], ["C", 0.3351, 0.0035, 0.0139], ["C", 0.1694, 0.1727, 0.0137], ["C", 0.3376, 0.5047, 0.0138], ["C", 0.5023, 0.8375, 0.0139], ["C", 0.5028, 0.3358, 0.0125], ["C", 0.6693, 0.6687, 0.0134], ["C", 0.8342, 0.0036, 0.0144], ["C", 0.6688, 0.1734, 0.0129], ["C", 0.838, 0.5078, 0.0133], ["C", 0.0042, 0.84, 0.0152], ["C", 0.0016, 0.3375, 0.0137], ["Si", 0.1671, 0.6667, 0.0545], ["Si", 0.334, 0.0008, 0.0547], ["Si", 0.1675, 0.1681, 0.0548], ["Si", 0.3346, 0.501, 0.0544], ["Si", 0.5003, 0.8339, 0.0545], ["Si", 0.5004, 0.3335, 0.0541], ["Si", 0.6664, 0.6665, 0.0545], ["Si", 0.8331, 0.0007, 0.0551], ["Si", 0.6665, 0.1678, 0.0543], ["Si", 0.8338, 0.5009, 0.0549], ["Si", 0.0006, 0.8345, 0.0557], ["Si", 0.0004, 0.3342, 0.0546], ["C", 0.1667, 0.5, 0.0682], ["C", 0.3333, 0.8333, 0.0682], ["C", 0.1667, 1.0, 0.0682], ["C", 0.3333, 0.3333, 0.0682], ["C", 0.5, 0.6667, 0.0682], ["C", 0.5, 0.1667, 0.0682], ["C", 0.6667, 0.5, 0.0682], ["C", 0.8333, 0.8333, 0.0682], ["C", 0.6667, 1.0, 0.0682], ["C", 0.8333, 0.3333, 0.0682], ["C", 0.0, 0.6667, 0.0682], ["C", 0.0, 0.1667, 0.0682], ["Si", 0.1667, 0.5, 0.1092], ["Si", 0.3333, 0.8333, 0.1092], ["Si", 0.1667, 1.0, 0.1092], ["Si", 0.3333, 0.3333, 0.1092], ["Si", 0.5, 0.6667, 0.1092], ["Si", 0.5, 0.1667, 0.1092], ["Si", 0.6667, 0.5, 0.1092], ["Si", 0.8333, 0.8333, 0.1092], ["Si", 0.6667, 1.0, 0.1092], ["Si", 0.8333, 0.3333, 0.1092], ["Si", 0.0, 0.6667, 0.1092], ["Si", 0.0, 0.1667, 0.1092], ["C", 0.1667, 0.6667, 0.1229], ["C", 0.3333, 0.0, 0.1229], ["C", 0.1667, 0.1667, 0.1229], ["C", 0.3333, 0.5, 0.1229], ["C", 0.5, 0.8333, 0.1229], ["C", 0.5, 0.3333, 0.1229], ["C", 0.6667, 0.6667, 0.1229], ["C", 0.8333, 0.0, 0.1229], ["C", 0.6667, 0.1667, 0.1229], ["C", 0.8333, 0.5, 0.1229], ["C", 0.0, 0.8333, 0.1229], ["C", 0.0, 0.3333, 0.1229], ["Si", 0.1667, 0.6667, 0.1639], ["Si", 0.3333, 0.0, 0.1639], ["Si", 0.1667, 0.1667, 0.1639], ["Si", 0.3333, 0.5, 0.1639], ["Si", 0.5, 0.8333, 0.1639], ["Si", 0.5, 0.3333, 0.1639], ["Si", 0.6667, 0.6667, 0.1639], ["Si", 0.8333, 0.0, 0.1639], ["Si", 0.6667, 0.1667, 0.1639], ["Si", 0.8333, 0.5, 0.1639], ["Si", 0.0, 0.8333, 0.1639], ["Si", 0.0, 0.3333, 0.1639], ["C", 1.0, 0.5, 0.1774], ["C", 0.1667, 0.8333, 0.1774], ["C", 0.0, 0.0, 0.1774], ["C", 0.1667, 0.3333, 0.1774], ["C", 0.3333, 0.6667, 0.1774], ["C", 0.3333, 0.1667, 0.1774], ["C", 0.5, 0.5, 0.1774], ["C", 0.6667, 0.8333, 0.1774], ["C", 0.5, 1.0, 0.1774], ["C", 0.6667, 0.3333, 0.1774], ["C", 0.8333, 0.6667, 0.1774], ["C", 0.8333, 0.1667, 0.1774], ["Si", 1.0, 0.5, 0.2185], ["Si", 0.1667, 0.8333, 0.2185], ["Si", 0.0, 0.0, 0.2185], ["Si", 0.1667, 0.3333, 0.2185], ["Si", 0.3333, 0.6667, 0.2185], ["Si", 0.3333, 0.1667, 0.2185], ["Si", 0.5, 0.5, 0.2185], ["Si", 0.6667, 0.8333, 0.2185], ["Si", 0.5, 1.0, 0.2185], ["Si", 0.6667, 0.3333, 0.2185], ["Si", 0.8333, 0.6667, 0.2185], ["Si", 0.8333, 0.1667, 0.2185], ["C", 0.1667, 0.6667, 0.2321], ["C", 0.3333, 0.0, 0.2321], ["C", 0.1667, 0.1667, 0.2321], ["C", 0.3333, 0.5, 0.2321], ["C", 0.5, 0.8333, 0.2321], ["C", 0.5, 0.3333, 0.2321], ["C", 0.6667, 0.6667, 0.2321], ["C", 0.8333, 0.0, 0.2321], ["C", 0.6667, 0.1667, 0.2321], ["C", 0.8333, 0.5, 0.2321], ["C", 0.0, 0.8333, 0.2321], ["C", 0.0, 0.3333, 0.2321], ["H", 0.1667, 0.6667, 0.2554], ["H", 0.3333, 0.0, 0.2554], ["H", 0.1667, 0.1667, 0.2554], ["H", 0.3333, 0.5, 0.2554], ["H", 0.5, 0.8333, 0.2554], ["H", 0.5, 0.3333, 0.2554], ["H", 0.6667, 0.6667, 0.2554], ["H", 0.8333, 0.0, 0.2554], ["H", 0.6667, 0.1667, 0.2554], ["H", 0.8333, 0.5, 0.2554], ["H", 0.0, 0.8333, 0.2554], ["H", 0.0, 0.3333, 0.2554], ["Si", 0.487, 0.4482, 0.8077], ["O", 0.1708, 0.352, 0.9651], ["O", 0.9354, 0.9544, 0.7541], ["Mg", 0.1719, 0.9472, 0.8827], ["Si", 0.8578, 0.6892, 0.6984], ["N", 0.9971, 0.005, 0.6338], ["O", 0.0363, 0.7555, 0.8644], ["Mg", 0.0445, 0.8488, 0.7519], ["O", 0.0207, 0.472, 0.8447], ["Mg", 0.185, 0.3622, 0.7117], ["O", 0.7837, 0.9963, 0.9091], ["Mg", 0.9836, 0.0634, 0.9224], ["Mg", 0.6602, 0.1691, 0.944], ["O", 0.1027, 0.0467, 0.8327], ["O", 0.015, 0.3417, 0.7307], ["N", 0.8302, 0.1661, 0.6332], ["Mg", 0.3919, 0.658, 0.7604], ["O", 0.7121, 0.8519, 0.8597], ["O", 0.03, 0.7428, 0.7883], ["Mg", 0.9194, 0.2762, 0.7661], ["N", 0.8342, 0.3568, 0.6867], ["Mg", 0.4832, 0.5219, 0.7011], ["Mg", 0.9817, 0.3439, 0.6493], ["Si", 0.7765, 0.903, 0.7673], ["O", 0.705, 0.0171, 0.6892], ["O", 0.5366, 0.7075, 0.68], ["Mg", 0.8651, 0.1994, 0.704], ["N", 0.5072, 0.5011, 0.6314], ["Mg", 0.6591, 0.6722, 0.6511], ["Mg", 0.3019, 0.8853, 0.7219], ["O", 0.316, 0.8439, 0.6817], ["O", 0.7012, 0.5705, 0.6844], ["Si", 0.0161, 0.8586, 0.9511], ["N", 0.4975, 0.0022, 0.9626], ["O", 0.4953, 0.1962, 0.9172], ["O", 0.8252, 0.3135, 0.9206], ["Mg", 0.4267, 0.3194, 0.9366], ["Mg", 0.5731, 0.7204, 0.8291], ["Mg", 0.9959, 0.8358, 0.6497], ["Mg", 0.5821, 0.8478, 0.7133], ["Mg", 0.4109, 0.3799, 0.8674], ["O", 0.895, 0.574, 0.9152], ["O", 0.7586, 0.0511, 0.7619], ["N", 0.3577, 0.2599, 0.8066], ["Si", 0.0771, 0.6336, 0.773], ["Mg", 0.729, 0.3764, 0.783], ["O", 0.3218, 0.1629, 0.6315], ["Mg", 0.8923, 0.7296, 0.8942], ["Mg", 0.643, 0.2958, 0.7115], ["O", 0.1659, 0.8466, 0.631], ["Mg", 0.3519, 0.0082, 0.654], ["N", 0.3601, 0.1547, 0.8649], ["N", 0.4604, 0.8809, 0.7483], ["O", 0.1244, 0.6975, 0.7401], ["N", 0.5011, 0.4987, 0.9612], ["Si", 0.8496, 0.4522, 0.9397], ["Mg", 0.6507, 0.1129, 0.834], ["Mg", 0.3322, 0.5122, 0.9426], ["Mg", 0.6507, 0.5726, 0.7491], ["O", 0.8667, 0.7066, 0.9647], ["O", 0.7755, 0.3022, 0.8169], ["O", 0.517, 0.786, 0.9061], ["O", 0.4232, 0.5563, 0.798], ["Mg", 0.4963, 0.3268, 0.649], ["N", 0.3165, 0.6623, 0.6336], ["Mg", 0.3606, 0.7584, 0.8816], ["N", 0.2336, 0.3879, 0.8534], ["Mg", 0.0311, 0.0277, 0.7146], ["O", 0.9342, 0.4735, 0.7707], ["O", 0.7624, 0.869, 0.8024], ["Si", 0.4624, 0.1078, 0.8865], ["Mg", 0.3363, 0.0052, 0.9419], ["O", 0.56, 0.006, 0.8004], ["Mg", 0.3663, 0.8476, 0.8062], ["O", 0.6695, 0.8306, 0.9655], ["O", 0.4944, 0.1917, 0.68], ["Mg", 0.4702, 0.8276, 0.657], ["Mg", 0.0688, 0.8314, 0.8248], ["Mg", 0.0024, 0.3187, 0.9432], ["O", 0.5163, 0.3803, 0.7285], ["O", 0.6485, 0.7619, 0.7499], ["O", 0.8351, 0.1718, 0.9653], ["O", 0.1585, 0.3447, 0.6309], ["O", 0.6199, 0.4755, 0.7862], ["O", 0.6088, 0.1169, 0.8744], ["Mg", 0.6669, 0.1662, 0.6562], ["Mg", 0.3578, 0.2122, 0.7042], ["O", 0.2185, 0.6464, 0.7903], ["Mg", 0.1688, 0.6946, 0.6544], ["O", 0.3488, 0.5303, 0.7288], ["O", 0.6706, 0.3392, 0.6307], ["O", 0.3412, 0.6733, 0.9641], ["O", 0.9832, 0.6682, 0.6815], ["Mg", 0.0294, 0.5718, 0.8804], ["N", 0.0456, 0.258, 0.9051], ["N", 0.0416, 0.908, 0.9169], ["Si", 0.9275, 0.3204, 0.8282], ["O", 0.1537, 0.8483, 0.9654], ["O", 0.9988, 0.9913, 0.9664], ["O", 0.3242, 0.1594, 0.9641], ["O", 0.8618, 0.1658, 0.8471], ["O", 0.7166, 0.7164, 0.9066], ["O", 0.9986, 0.5178, 0.6312], ["O", 0.5533, 0.5153, 0.8398], ["Mg", 0.875, 0.9922, 0.835], ["O", 0.3967, 0.747, 0.8403], ["O", 0.9847, 0.4914, 0.9629], ["O", 0.2812, 0.9627, 0.8196], ["N", 0.2279, 0.0433, 0.7315], ["O", 0.343, 0.4085, 0.9069], ["O", 0.3209, 0.3487, 0.6806], ["O", 0.83, 0.6693, 0.6307], ["O", 0.0292, 0.1725, 0.6881], ["Mg", 0.4157, 0.2092, 0.7598], ["Si", 0.2931, 0.1136, 0.83], ["Mg", 0.1594, 0.1872, 0.6522], ["Mg", 0.8359, 0.1814, 0.8897], ["Mg", 0.9792, 0.5066, 0.7169], ["Mg", 0.8487, 0.0229, 0.6586], ["O", 0.021, 0.2952, 0.8028], ["N", 0.6163, 0.2038, 0.7555], ["Mg", 0.6753, 0.6697, 0.9469], ["Mg", 0.3417, 0.504, 0.6482], ["Si", 0.5859, 0.0361, 0.7645], ["Si", 0.1908, 0.3926, 0.8884], ["Mg", 0.1652, 0.2572, 0.8193], ["Si", 0.6806, 0.8388, 0.8945], ["O", 0.7035, 0.3707, 0.9622], ["O", 0.3433, 0.9358, 0.8974], ["O", 0.1993, 0.5573, 0.8963], ["Mg", 0.8265, 0.4968, 0.6551], ["N", 0.5079, 0.0015, 0.633], ["Mg", 0.2438, 0.5506, 0.8272], ["O", 0.9022, 0.8548, 0.6895], ["O", 0.8532, 0.661, 0.733], ["Mg", 0.5112, 0.8392, 0.9466]]}, "structure_after_r2scan": {"lattice_angstrom": [[9.228, 5.328, 0.0], [-9.228, 5.328, 0.0], [0.0, 0.0, 46.101]], "sites_fractional": [["Si", 0.9988, 0.502, 0.5944], ["Si", 0.1662, 0.8339, 0.5944], ["Si", 0.9959, 0.9966, 0.5968], ["Si", 0.1634, 0.3339, 0.5945], ["Si", 0.3278, 0.6618, 0.597], ["Si", 0.3283, 0.1616, 0.5945], ["Si", 0.4965, 0.4949, 0.5953], ["Si", 0.6638, 0.8327, 0.5863], ["Si", 0.5022, 0.9983, 0.5967], ["Si", 0.6645, 0.3291, 0.5944], ["Si", 0.8317, 0.6649, 0.5944], ["Si", 0.8291, 0.164, 0.5967], ["C", 0.165, 0.6669, 0.5811], ["C", 0.3329, 0.9983, 0.5813], ["C", 0.1627, 0.165, 0.5817], ["C", 0.3312, 0.4981, 0.5811], ["C", 0.495, 0.8292, 0.5809], ["C", 0.4971, 0.3287, 0.581], ["C", 0.6651, 0.6644, 0.5808], ["C", 0.8326, 0.9996, 0.5808], ["C", 0.6655, 0.1648, 0.5809], ["C", 0.8306, 0.4987, 0.5811], ["C", 0.9979, 0.8317, 0.5813], ["C", 0.9972, 0.3334, 0.5814], ["Si", 0.1664, 0.6664, 0.5403], ["Si", 0.3337, 0.0002, 0.5404], ["Si", 0.1661, 0.1663, 0.5405], ["Si", 0.3324, 0.4993, 0.5404], ["Si", 0.4983, 0.8325, 0.5395], ["Si", 0.4987, 0.3315, 0.5402], ["Si", 0.6664, 0.6659, 0.5391], ["Si", 0.8339, 0.0008, 0.5394], ["Si", 0.6663, 0.1665, 0.5404], ["Si", 0.8334, 0.4997, 0.54], ["Si", 0.0001, 0.8332, 0.5403], ["Si", 0.9993, 0.3336, 0.5404], ["C", 0.1667, 0.5, 0.5263], ["C", 0.3333, 0.8333, 0.5263], ["C", 0.1667, 1.0, 0.5263], ["C", 0.3333, 0.3333, 0.5263], ["C", 0.5, 0.6667, 0.5263], ["C", 0.5, 0.1667, 0.5263], ["C", 0.6667, 0.5, 0.5263], ["C", 0.8333, 0.8333, 0.5263], ["C", 0.6667, 1.0, 0.5263], ["C", 0.8333, 0.3333, 0.5263], ["C", 0.0, 0.6667, 0.5263], ["C", 0.0, 0.1667, 0.5263], ["Si", 0.1667, 0.5, 0.4852], ["Si", 0.3333, 0.8333, 0.4852], ["Si", 0.1667, 1.0, 0.4852], ["Si", 0.3333, 0.3333, 0.4852], ["Si", 0.5, 0.6667, 0.4852], ["Si", 0.5, 0.1667, 0.4852], ["Si", 0.6667, 0.5, 0.4852], ["Si", 0.8333, 0.8333, 0.4852], ["Si", 0.6667, 1.0, 0.4852], ["Si", 0.8333, 0.3333, 0.4852], ["Si", 0.0, 0.6667, 0.4852], ["Si", 0.0, 0.1667, 0.4852], ["C", 0.1667, 0.6667, 0.4715], ["C", 0.3333, 0.0, 0.4715], ["C", 0.1667, 0.1667, 0.4715], ["C", 0.3333, 0.5, 0.4715], ["C", 0.5, 0.8333, 0.4715], ["C", 0.5, 0.3333, 0.4715], ["C", 0.6667, 0.6667, 0.4715], ["C", 0.8333, 0.0, 0.4715], ["C", 0.6667, 0.1667, 0.4715], ["C", 0.8333, 0.5, 0.4715], ["C", 0.0, 0.8333, 0.4715], ["C", 0.0, 0.3333, 0.4715], ["Si", 0.1667, 0.6667, 0.4306], ["Si", 0.3333, 0.0, 0.4306], ["Si", 0.1667, 0.1667, 0.4306], ["Si", 0.3333, 0.5, 0.4306], ["Si", 0.5, 0.8333, 0.4306], ["Si", 0.5, 0.3333, 0.4306], ["Si", 0.6667, 0.6667, 0.4306], ["Si", 0.8333, 0.0, 0.4306], ["Si", 0.6667, 0.1667, 0.4306], ["Si", 0.8333, 0.5, 0.4306], ["Si", 0.0, 0.8333, 0.4306], ["Si", 0.0, 0.3333, 0.4306], ["C", 1.0, 0.5, 0.4171], ["C", 0.1667, 0.8333, 0.4171], ["C", 0.0, 0.0, 0.4171], ["C", 0.1667, 0.3333, 0.4171], ["C", 0.3333, 0.6667, 0.4171], ["C", 0.3333, 0.1667, 0.4171], ["C", 0.5, 0.5, 0.4171], ["C", 0.6667, 0.8333, 0.4171], ["C", 0.5, 1.0, 0.4171], ["C", 0.6667, 0.3333, 0.4171], ["C", 0.8333, 0.6667, 0.4171], ["C", 0.8333, 0.1667, 0.4171], ["Si", 1.0, 0.5, 0.376], ["Si", 0.1667, 0.8333, 0.376], ["Si", 0.0, 0.0, 0.376], ["Si", 0.1667, 0.3333, 0.376], ["Si", 0.3333, 0.6667, 0.376], ["Si", 0.3333, 0.1667, 0.376], ["Si", 0.5, 0.5, 0.376], ["Si", 0.6667, 0.8333, 0.376], ["Si", 0.5, 1.0, 0.376], ["Si", 0.6667, 0.3333, 0.376], ["Si", 0.8333, 0.6667, 0.376], ["Si", 0.8333, 0.1667, 0.376], ["C", 0.1667, 0.6667, 0.3623], ["C", 0.3333, 0.0, 0.3623], ["C", 0.1667, 0.1667, 0.3623], ["C", 0.3333, 0.5, 0.3623], ["C", 0.5, 0.8333, 0.3623], ["C", 0.5, 0.3333, 0.3623], ["C", 0.6667, 0.6667, 0.3623], ["C", 0.8333, 0.0, 0.3623], ["C", 0.6667, 0.1667, 0.3623], ["C", 0.8333, 0.5, 0.3623], ["C", 0.0, 0.8333, 0.3623], ["C", 0.0, 0.3333, 0.3623], ["H", 0.1667, 0.6667, 0.3391], ["H", 0.3333, 0.0, 0.3391], ["H", 0.1667, 0.1667, 0.3391], ["H", 0.3333, 0.5, 0.3391], ["H", 0.5, 0.8333, 0.3391], ["H", 0.5, 0.3333, 0.3391], ["H", 0.6667, 0.6667, 0.3391], ["H", 0.8333, 0.0, 0.3391], ["H", 0.6667, 0.1667, 0.3391], ["H", 0.8333, 0.5, 0.3391], ["H", 0.0, 0.8333, 0.3391], ["H", 0.0, 0.3333, 0.3391], ["Si", 0.9999, 0.4986, 0.9998], ["Si", 0.1691, 0.8359, 0.0018], ["Si", 0.0011, 0.0036, 0.002], ["Si", 0.1699, 0.3374, 1.0], ["Si", 0.3364, 0.6668, 0.9991], ["Si", 0.3327, 0.1654, 0.9991], ["Si", 0.4998, 0.4977, 0.9974], ["Si", 0.6681, 0.8336, 0.0002], ["Si", 0.5, 0.9991, 0.9985], ["Si", 0.6716, 0.3397, 0.9997], ["Si", 0.8399, 0.6741, 0.0018], ["Si", 0.8337, 0.1656, 0.0002], ["C", 0.167, 0.6662, 0.0122], ["C", 0.3346, 0.0007, 0.0137], ["C", 0.1685, 0.1696, 0.0134], ["C", 0.3363, 0.5016, 0.0135], ["C", 0.5013, 0.8338, 0.0136], ["C", 0.5019, 0.3328, 0.0124], ["C", 0.669, 0.6661, 0.0131], ["C", 0.8338, 0.0005, 0.0141], ["C", 0.668, 0.1701, 0.0127], ["C", 0.8371, 0.5046, 0.0131], ["C", 0.0037, 0.8374, 0.015], ["C", 0.0008, 0.3344, 0.0135], ["Si", 0.1669, 0.6661, 0.0543], ["Si", 0.3339, 0.0003, 0.0546], ["Si", 0.1672, 0.1675, 0.0546], ["Si", 0.3344, 0.5005, 0.0542], ["Si", 0.5001, 0.8332, 0.0543], ["Si", 0.5002, 0.3329, 0.054], ["Si", 0.6664, 0.666, 0.0543], ["Si", 0.8331, 0.0001, 0.0549], ["Si", 0.6662, 0.1671, 0.0541], ["Si", 0.8336, 0.5004, 0.0548], ["Si", 0.0005, 0.8341, 0.0555], ["Si", 0.0002, 0.3337, 0.0545], ["C", 0.1667, 0.5, 0.0682], ["C", 0.3333, 0.8333, 0.0682], ["C", 0.1667, 1.0, 0.0682], ["C", 0.3333, 0.3333, 0.0682], ["C", 0.5, 0.6667, 0.0682], ["C", 0.5, 0.1667, 0.0682], ["C", 0.6667, 0.5, 0.0682], ["C", 0.8333, 0.8333, 0.0682], ["C", 0.6667, 1.0, 0.0682], ["C", 0.8333, 0.3333, 0.0682], ["C", 0.0, 0.6667, 0.0682], ["C", 0.0, 0.1667, 0.0682], ["Si", 0.1667, 0.5, 0.1092], ["Si", 0.3333, 0.8333, 0.1092], ["Si", 0.1667, 1.0, 0.1092], ["Si", 0.3333, 0.3333, 0.1092], ["Si", 0.5, 0.6667, 0.1092], ["Si", 0.5, 0.1667, 0.1092], ["Si", 0.6667, 0.5, 0.1092], ["Si", 0.8333, 0.8333, 0.1092], ["Si", 0.6667, 1.0, 0.1092], ["Si", 0.8333, 0.3333, 0.1092], ["Si", 0.0, 0.6667, 0.1092], ["Si", 0.0, 0.1667, 0.1092], ["C", 0.1667, 0.6667, 0.1229], ["C", 0.3333, 0.0, 0.1229], ["C", 0.1667, 0.1667, 0.1229], ["C", 0.3333, 0.5, 0.1229], ["C", 0.5, 0.8333, 0.1229], ["C", 0.5, 0.3333, 0.1229], ["C", 0.6667, 0.6667, 0.1229], ["C", 0.8333, 0.0, 0.1229], ["C", 0.6667, 0.1667, 0.1229], ["C", 0.8333, 0.5, 0.1229], ["C", 0.0, 0.8333, 0.1229], ["C", 0.0, 0.3333, 0.1229], ["Si", 0.1667, 0.6667, 0.1639], ["Si", 0.3333, 0.0, 0.1639], ["Si", 0.1667, 0.1667, 0.1639], ["Si", 0.3333, 0.5, 0.1639], ["Si", 0.5, 0.8333, 0.1639], ["Si", 0.5, 0.3333, 0.1639], ["Si", 0.6667, 0.6667, 0.1639], ["Si", 0.8333, 0.0, 0.1639], ["Si", 0.6667, 0.1667, 0.1639], ["Si", 0.8333, 0.5, 0.1639], ["Si", 0.0, 0.8333, 0.1639], ["Si", 0.0, 0.3333, 0.1639], ["C", 1.0, 0.5, 0.1774], ["C", 0.1667, 0.8333, 0.1774], ["C", 0.0, 0.0, 0.1774], ["C", 0.1667, 0.3333, 0.1774], ["C", 0.3333, 0.6667, 0.1774], ["C", 0.3333, 0.1667, 0.1774], ["C", 0.5, 0.5, 0.1774], ["C", 0.6667, 0.8333, 0.1774], ["C", 0.5, 1.0, 0.1774], ["C", 0.6667, 0.3333, 0.1774], ["C", 0.8333, 0.6667, 0.1774], ["C", 0.8333, 0.1667, 0.1774], ["Si", 1.0, 0.5, 0.2185], ["Si", 0.1667, 0.8333, 0.2185], ["Si", 0.0, 0.0, 0.2185], ["Si", 0.1667, 0.3333, 0.2185], ["Si", 0.3333, 0.6667, 0.2185], ["Si", 0.3333, 0.1667, 0.2185], ["Si", 0.5, 0.5, 0.2185], ["Si", 0.6667, 0.8333, 0.2185], ["Si", 0.5, 1.0, 0.2185], ["Si", 0.6667, 0.3333, 0.2185], ["Si", 0.8333, 0.6667, 0.2185], ["Si", 0.8333, 0.1667, 0.2185], ["C", 0.1667, 0.6667, 0.2321], ["C", 0.3333, 0.0, 0.2321], ["C", 0.1667, 0.1667, 0.2321], ["C", 0.3333, 0.5, 0.2321], ["C", 0.5, 0.8333, 0.2321], ["C", 0.5, 0.3333, 0.2321], ["C", 0.6667, 0.6667, 0.2321], ["C", 0.8333, 0.0, 0.2321], ["C", 0.6667, 0.1667, 0.2321], ["C", 0.8333, 0.5, 0.2321], ["C", 0.0, 0.8333, 0.2321], ["C", 0.0, 0.3333, 0.2321], ["H", 0.1667, 0.6667, 0.2554], ["H", 0.3333, 0.0, 0.2554], ["H", 0.1667, 0.1667, 0.2554], ["H", 0.3333, 0.5, 0.2554], ["H", 0.5, 0.8333, 0.2554], ["H", 0.5, 0.3333, 0.2554], ["H", 0.6667, 0.6667, 0.2554], ["H", 0.8333, 0.0, 0.2554], ["H", 0.6667, 0.1667, 0.2554], ["H", 0.8333, 0.5, 0.2554], ["H", 0.0, 0.8333, 0.2554], ["H", 0.0, 0.3333, 0.2554], ["Si", 0.483, 0.4237, 0.8075], ["O", 0.1688, 0.3464, 0.9648], ["O", 0.9336, 0.9322, 0.7542], ["Mg", 0.1716, 0.9291, 0.8823], ["Si", 0.8566, 0.6697, 0.6984], ["N", 0.9906, 0.9928, 0.6334], ["O", 0.0347, 0.7373, 0.8643], ["Mg", 0.0439, 0.8277, 0.7517], ["O", 0.0132, 0.4488, 0.8446], ["Mg", 0.1753, 0.3366, 0.7117], ["O", 0.7825, 0.9812, 0.9075], ["Mg", 0.9818, 0.0535, 0.9219], ["Mg", 0.6592, 0.1616, 0.9446], ["O", 0.0979, 0.0231, 0.8317], ["O", 0.0056, 0.3151, 0.7308], ["N", 0.8302, 0.1591, 0.6328], ["Mg", 0.3794, 0.6306, 0.7606], ["O", 0.7053, 0.8288, 0.8592], ["O", 0.0248, 0.7195, 0.7881], ["Mg", 0.9112, 0.2493, 0.7664], ["N", 0.8297, 0.3392, 0.6864], ["Mg", 0.4748, 0.4993, 0.7025], ["Mg", 0.982, 0.3372, 0.649], ["Si", 0.7739, 0.8789, 0.7671], ["O", 0.701, 0.9926, 0.6887], ["O", 0.5266, 0.6838, 0.6803], ["Mg", 0.8568, 0.1781, 0.7038], ["N", 0.5055, 0.493, 0.6312], ["Mg", 0.6569, 0.6516, 0.6533], ["Mg", 0.2989, 0.8628, 0.7221], ["O", 0.3121, 0.8338, 0.6813], ["O", 0.6987, 0.55, 0.6849], ["Si", 0.0158, 0.8524, 0.9509], ["N", 0.495, 0.9943, 0.9621], ["O", 0.4902, 0.1845, 0.9162], ["O", 0.8202, 0.3031, 0.9202], ["Mg", 0.429, 0.3131, 0.9366], ["Mg", 0.5673, 0.6949, 0.8288], ["Mg", 0.993, 0.825, 0.6499], ["Mg", 0.5821, 0.8251, 0.7139], ["Mg", 0.404, 0.3555, 0.8674], ["O", 0.8948, 0.5622, 0.9146], ["O", 0.7533, 0.0246, 0.7613], ["N", 0.3543, 0.2357, 0.8057], ["Si", 0.0707, 0.6094, 0.773], ["Mg", 0.7213, 0.3489, 0.7827], ["O", 0.3198, 0.1545, 0.6309], ["Mg", 0.8927, 0.7176, 0.8943], ["Mg", 0.6385, 0.2761, 0.7113], ["O", 0.1635, 0.8386, 0.6307], ["Mg", 0.3503, 0.9974, 0.6533], ["N", 0.3548, 0.1318, 0.8639], ["N", 0.4557, 0.8536, 0.7484], ["O", 0.1219, 0.6737, 0.7402], ["N", 0.4993, 0.4928, 0.9608], ["Si", 0.8465, 0.4424, 0.9395], ["Mg", 0.6479, 0.0877, 0.8339], ["Mg", 0.3304, 0.5035, 0.9422], ["Mg", 0.6533, 0.5509, 0.7494], ["O", 0.8671, 0.7014, 0.9643], ["O", 0.7724, 0.2748, 0.8156], ["O", 0.5146, 0.7695, 0.9059], ["O", 0.4191, 0.5316, 0.7975], ["Mg", 0.4917, 0.3167, 0.6492], ["N", 0.319, 0.6578, 0.6333], ["Mg", 0.3583, 0.7409, 0.8811], ["N", 0.2283, 0.3648, 0.853], ["Mg", 0.0253, 0.006, 0.7146], ["O", 0.9271, 0.4502, 0.7696], ["O", 0.7589, 0.8437, 0.802], ["Si", 0.4599, 0.0919, 0.8861], ["Mg", 0.3345, 0.9993, 0.9419], ["O", 0.5562, 0.9808, 0.8003], ["Mg", 0.3621, 0.8231, 0.8058], ["O", 0.6681, 0.8258, 0.965], ["O", 0.4924, 0.1783, 0.6794], ["Mg", 0.4678, 0.8202, 0.6584], ["Mg", 0.0638, 0.8092, 0.8245], ["Mg", 0.0001, 0.3095, 0.943], ["O", 0.5129, 0.3598, 0.7288], ["O", 0.6501, 0.7388, 0.7488], ["O", 0.8331, 0.165, 0.9651], ["O", 0.1593, 0.3384, 0.631], ["O", 0.6179, 0.4532, 0.7865], ["O", 0.6076, 0.1032, 0.8741], ["Mg", 0.6647, 0.1599, 0.6546], ["Mg", 0.3543, 0.1924, 0.7042], ["O", 0.2109, 0.6202, 0.7904], ["Mg", 0.1667, 0.6853, 0.6539], ["O", 0.3359, 0.5041, 0.7289], ["O", 0.6672, 0.3316, 0.6304], ["O", 0.3385, 0.6659, 0.9636], ["O", 0.9815, 0.6534, 0.6805], ["Mg", 0.0249, 0.5521, 0.8802], ["N", 0.0403, 0.2472, 0.9047], ["N", 0.0419, 0.8985, 0.9163], ["Si", 0.9242, 0.2967, 0.828], ["O", 0.1537, 0.8439, 0.9652], ["O", 0.9985, 0.9855, 0.9658], ["O", 0.3245, 0.1546, 0.9639], ["O", 0.8585, 0.1421, 0.8469], ["O", 0.7158, 0.7018, 0.9066], ["O", 0.9967, 0.5097, 0.6307], ["O", 0.5479, 0.4897, 0.8397], ["Mg", 0.8706, 0.9678, 0.8348], ["O", 0.393, 0.7236, 0.8399], ["O", 0.9818, 0.4837, 0.9626], ["O", 0.2764, 0.9385, 0.8188], ["N", 0.224, 0.0214, 0.731], ["O", 0.3391, 0.3926, 0.9065], ["O", 0.3173, 0.3297, 0.6806], ["O", 0.8261, 0.6618, 0.6306], ["O", 0.0249, 0.1527, 0.6881], ["Mg", 0.4085, 0.1814, 0.7597], ["Si", 0.2889, 0.0898, 0.8292], ["Mg", 0.1574, 0.1762, 0.6513], ["Mg", 0.8309, 0.1681, 0.8894], ["Mg", 0.9707, 0.4824, 0.7184], ["Mg", 0.8508, 0.0184, 0.6584], ["O", 0.0188, 0.2742, 0.8025], ["N", 0.6097, 0.1767, 0.7548], ["Mg", 0.6749, 0.6641, 0.9473], ["Mg", 0.3436, 0.5004, 0.6491], ["Si", 0.5806, 0.0097, 0.7645], ["Si", 0.1879, 0.3768, 0.8879], ["Mg", 0.1625, 0.235, 0.8187], ["Si", 0.6776, 0.8217, 0.8941], ["O", 0.7003, 0.3634, 0.9618], ["O", 0.3437, 0.9201, 0.8972], ["O", 0.1989, 0.5431, 0.8948], ["Mg", 0.8253, 0.4846, 0.6546], ["N", 0.5073, 0.9904, 0.6325], ["Mg", 0.2382, 0.5272, 0.8274], ["O", 0.8957, 0.8338, 0.6897], ["O", 0.8544, 0.6382, 0.7328], ["Mg", 0.5076, 0.8305, 0.9461]]}, "definitions": "The barrier for holes is the channel's valence edge less the insulator's, and that for electrons is the insulator's conduction edge less the channel's. By our own rule, the glass's valence edge passes over one filled level for every 20 anions, which in oxides usually puts it 0.2 to 0.7 eV under the highest, and with nitrogen can put it further. Its conduction edge passes over up to as many empty levels that are spread over fewer than ten atoms.", "run_times": ["r²SCAN and HSE06 on the channel's crystal (8 atoms): 8 s on 16 vCPUs (Intel Xeon).", "melt, quench and vibrations of the glass with PET-MAD, 6 runs (134 atoms): 1,095 to 1,670 s each on 4 vCPUs (Intel Xeon).", "r²SCAN relaxation of the glass in the DFT code, 6 runs (134 atoms): 159 to 777 s each on 16 vCPUs (AMD EPYC, Intel Xeon).", "levels of the glass in the DFT code, once with HSE06 and twice with dielectric-dependent PBE0, 6 runs (134 atoms): 255 to 763 s each on 16 vCPUs (AMD EPYC, Intel Xeon).", "melt and quench of the insulator on the channel with PET-MAD, 10 runs (304 atoms): 1,289 to 2,109 s each on 16 vCPUs (AMD EPYC).", "r²SCAN relaxation of the stack in the DFT code, 10 runs (400 atoms): 158 to 415 s each on 16 vCPUs (AMD EPYC, Intel Xeon)."]}